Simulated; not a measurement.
{"formula": "Ru2Ir3Zn", "space_group": "P4/mmm", "property": "Mössbauer parameters", "of": {"nucleus": "193Ir"}, "method": {"name": "r²SCAN", "program": "dft", "known_error": "These runs use's own PAW data, which differ from the ground state's."}, "notes": ["Spin–orbit coupling is left out, which can move the gradients at and beside Ir. In our tests it moved some heavy elements' by next to nothing, and Bi's in Bi₂Se₃ by over half."], "caution": "Some of these results are doubtful; see the notes after them.", "structure": {"cell": {"a": 2.711, "c": 11.32}, "sites": [["Ru", "2g", 0, 0, 0.1704], ["Ir", "1c", 0.5, 0.5, 0], ["Ir", "2h", 0.5, 0.5, 0.3298], ["Zn", "1b", 0, 0, 0.5]], "relaxed_in": "r²SCAN", "starting_structure": "a calculated one from the Alexandria database"}, "values": {"sites": {"Ir1": {"isomer_shift_mm_per_s": 0.65, "quadrupole_splitting_mm_per_s": 0.17, "Vzz_1e21_V_per_m2": 1.11, "asymmetry": 0, "Vzz_axis": "along c"}, "Ir2": {"isomer_shift_mm_per_s": 0.37, "quadrupole_splitting_mm_per_s": 1.67, "Vzz_1e21_V_per_m2": 10.8, "asymmetry": 0, "Vzz_axis": "along c"}}, "mean_isomer_shift_mm_per_s": 0.46}, "ground_state": {"method": "r²SCAN", "program": "dft", "energy_above_hull_meV_per_atom": 24, "magnetic_order": "none"}, "notes_on_the_results": {"notes": ["The parameters are for atoms at rest. Velocities are for the γ ray of 73 keV. The splitting has the sign of eQVzz, for the ground level's tabulated quadrupole moment Q of +751 mb (Stone, IAEA, INDC(NDS)-0833, 2021). A site's number counts its element's sites in the structure's order.", "At Ir1, a coarser mesh of k-points changes the quadrupole splitting by 0.03 mm/s.", "By Löwdin's projections in the DFT code, Ir1's d orbitals hold 7.83 electrons, and dxy + dx²−y² − (dxz + dyz)/2 − dz² is +0.01, with z along the axis of Vzz; Ir2's d orbitals hold 8.03 electrons, and dxy + dx²−y² − (dxz + dyz)/2 − dz² is −0.12, with z along the axis of Vzz. These counts move charge from anions to cations, so they compare only between sites with like neighbours, and to about 0.03 electron. A positive imbalance makes Vzz more positive, but uneven p orbitals, which aren't counted, often outweigh it.", "The isomer shift is against Ir metal, from the density at the nucleus by a straight line that is fitted to the measured shifts of 7 sites. So few sites make the known error itself unsure, and five of them are complex ions, which we calculated in salts of our own choice."]}, "run_times": {"this_property": ["r²SCAN single point with electric field gradients (6 atoms, 4,410 k-points): 73 s on 4 vCPUs (Intel Xeon).", "r²SCAN single point with electric field gradients on a coarser k-mesh as a check (6 atoms, 2,312 k-points): 23 s on 4 vCPUs (Intel Xeon).", "r²SCAN single point (6 atoms, 972 k-points): 16 s on 4 vCPUs (AMD EPYC).", "Together these used 7.5 vCPU-minutes."]}}